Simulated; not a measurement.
{"material": "amorphous SiO₂/largely crystalline HfO₂ with an oxide layer of 50% Lu and 50% V", "family": "dipole layers between amorphous silica and largely crystalline hafnia", "design": {"dopant": "V", "codopant": "Lu", "share": 50}, "added_cations_1e14_per_cm2": {"Lu": 3.63, "V": 3.63}, "method": "Learned potentials made this structure. NEP89 quenched the two films, and PET-MAD relaxed them, and then, with every mass set to 25 u, melted the middle of the stack at 5000 K, held it at 3200 K for 4.5 ps, cooled it to 1400 K in 9 ps and then to 100 K, and relaxed it. r²SCAN at 500 eV (PAW, Γ point, dipole correction) then relaxed it for up to 12 steps, towards 0.12 eV/Å. Atoms tagged 0 stayed where the potentials put them, and those tagged 2 moved as one body. The undoped stacks' and crystalline oxides' values were calculated beforehand in the DFT code, with the same PAW files. A threshold shift is the vacuum step of a blank, which is the same stack with a layer of HfO₂, less this stack's.", "check_against_measurements": "This method missed its check: for six elements, differences between mean shifts were 0.32 V off, where 0.25 was allowed and predicting no change gives 0.44. That supports a large change's direction, and not its size. The other quantities are unchecked. No measured shift was compared for Lu. No measured shift was compared for V.", "limits": "There is no silicon channel, gate metal or fixed charge, and the layer was put at the interface by hand. The potentials have no explicit long-range electrostatics. PET-MAD's energies favour large dipoles more than r²SCAN's do, so it probably exaggerates differences between layers. The slab's free faces can set its gap. The melt's height is fixed by an assumed volume for each oxide, which the added thickness mostly repeats.", "note": "This is one small glass. Its step scatters from glass to glass by 0.6 to 1.2 V, depending on the layer, so only the mean of many is a prediction. A state's shares are as the DFT code divides it among the atoms, and another division would give other shares.", "zero_of_the_shifts": "The blank only adds HfO₂ to HfO₂, which should shift nothing, yet its vacuum step lies 0.26 ± 0.05 V from that of the stack with no layer, for an unknown cause. So the zero of these shifts is unsure by about that much, and those from the blank were mostly more negative than the measured ones. This layer's mean shift is negative from the blank and positive from the stack with no layer, so the calculation doesn't show which way it moves a threshold.", "threshold_shift_of_all_cells_V": {"mean": -0.132, "standard_error": 0.076, "cells": 128, "mean_from_the_stack_with_no_layer": 0.132}, "r2SCAN": {"vacuum_step_hafnia_less_silica_eV": -2.475, "slab_gap_eV": 1.858, "highest_filled_state_shares": {"Si": 0.01, "O": 0.84, "Hf": 0.03, "Lu": 0.12, "V": 0.0}, "lowest_empty_state_shares": {"Si": 0.0, "O": 0.22, "Hf": 0.03, "Lu": 0.01, "V": 0.73}, "threshold_shift_V": 0.073, "largest_force_left_eV_per_angstrom": 0.085, "dopants": {"Lu": {"effective_coordination_number": 5.39, "oxygen_bond_angstrom": 2.201, "share_of_its_oxygens_on_Si": 0.41, "share_of_its_oxygens_on_Hf": 0.5}, "V": {"effective_coordination_number": 4.09, "oxygen_bond_angstrom": 1.74, "share_of_its_oxygens_on_Si": 0.29, "share_of_its_oxygens_on_Hf": 0.53}}, "Si_O_Si_bridges": 41, "oxygens_on_one_Si": 14, "O_O_bonds": 0}, "structure_from_the_learned_potentials": {"cell_angstrom": [10.5, 10.5, 29.0], "elements": "Si O O O O O Si Si Si O O Si O O O O Si O Si O O Si Si O O O Si O O Si O O Si Si O Si O Si O O Si Si Si O O O O O Si O O O O O O O O O Si O O O Si O Si O Si O O O Si O Hf Hf Hf O O O O O O O O O O O O Hf Hf Hf O O Hf Hf Hf O Hf Hf O Hf Hf O O O O O Hf O O O Hf Hf O Hf O O O Hf O Hf O O O O O O O O Hf O O O O O O Hf Hf Hf O Hf O O O O O O Lu O O Lu V O O V O Lu Lu O O O O O O V O V O O", "tags": "111000101110100101011000000101000111100011001001010100101011011010010101222211222112211111121122212121211122111121112212211112222212212122211122111111111111111111111111", "positions_angstrom": [[9.723, 6.772, 10.633], [8.9, 5.653, 9.676], [5.24, 9.576, 10.084], [1.648, 9.165, 5.378], [3.771, 7.743, 5.0], [7.476, 1.032, 5.641], [4.044, 2.037, 12.626], [8.667, 5.42, 8.054], [6.299, 6.737, 14.879], [9.881, 2.462, 16.91], [6.327, 3.939, 10.55], [5.131, 8.196, 5.787], [0.194, 10.292, 14.221], [7.151, 5.95, 7.934], [3.136, 3.356, 6.943], [8.967, 10.118, 12.091], [9.757, 3.975, 6.032], [8.888, 6.656, 11.991], [4.71, 3.02, 6.915], [4.384, 2.208, 11.053], [1.992, 4.509, 8.936], [0.182, 9.459, 5.994], [2.316, 7.725, 5.696], [6.136, 0.165, 7.663], [9.752, 8.157, 5.657], [8.655, 4.036, 7.22], [6.038, 0.501, 6.104], [3.835, 8.362, 12.22], [9.465, 2.635, 5.226], [1.546, 4.909, 10.406], [4.958, 1.707, 5.977], [1.26, 6.576, 5.277], [10.224, 6.617, 5.842], [4.678, 8.194, 10.788], [8.949, 4.16, 15.32], [5.591, 2.647, 10.019], [5.098, 7.717, 14.463], [5.891, 5.716, 6.945], [1.317, 1.88, 8.245], [0.708, 3.971, 6.749], [6.394, 10.419, 9.28], [2.81, 4.746, 12.992], [0.189, 0.71, 8.404], [9.818, 6.382, 7.413], [7.831, 9.726, 9.597], [0.458, 9.828, 7.57], [9.933, 0.17, 5.278], [6.567, 1.355, 9.986], [9.016, 1.282, 5.994], [10.274, 1.777, 12.661], [6.062, 6.858, 5.771], [10.262, 0.366, 9.916], [9.345, 1.273, 7.615], [4.539, 5.926, 7.837], [3.598, 7.626, 9.677], [2.402, 7.455, 7.306], [5.857, 7.159, 11.028], [9.585, 5.311, 5.104], [9.528, 0.471, 13.381], [2.809, 4.964, 11.382], [4.741, 8.423, 7.358], [3.204, 6.131, 13.689], [9.173, 9.778, 10.5], [5.104, 2.772, 8.46], [3.657, 7.704, 13.712], [5.697, 9.625, 5.281], [1.774, 3.389, 7.814], [0.757, 6.282, 10.579], [5.662, 4.224, 6.346], [1.271, 4.229, 13.387], [3.788, 7.325, 8.113], [9.807, 8.317, 10.219], [4.421, 4.472, 23.56], [7.921, 9.724, 23.578], [6.171, 1.807, 22.463], [7.921, 0.692, 22.186], [0.626, 4.9, 18.853], [2.314, 0.157, 16.922], [6.173, 8.43, 23.948], [4.422, 3.218, 21.975], [7.925, 8.473, 21.993], [6.358, 9.609, 19.598], [9.981, 8.928, 16.568], [6.169, 5.619, 23.993], [6.168, 0.373, 23.999], [4.234, 1.949, 18.288], [6.095, 5.975, 16.28], [2.538, 5.942, 18.464], [5.88, 0.64, 18.376], [5.944, 5.923, 18.242], [6.212, 4.448, 19.704], [4.421, 0.691, 22.178], [10.051, 4.629, 17.114], [1.177, 3.331, 19.958], [4.42, 9.726, 23.575], [0.921, 0.692, 22.179], [0.921, 4.473, 23.566], [7.784, 3.135, 19.669], [4.423, 8.471, 21.992], [8.179, 2.443, 15.85], [7.92, 4.471, 23.564], [5.427, 0.38, 16.379], [2.671, 0.376, 23.996], [2.648, 7.483, 20.314], [8.427, 1.138, 14.387], [1.639, 5.612, 16.615], [2.673, 7.061, 22.472], [9.668, 3.18, 23.939], [7.688, 1.696, 18.141], [2.759, 4.626, 20.113], [4.393, 3.382, 19.758], [4.524, 8.441, 19.884], [9.674, 8.432, 23.949], [7.958, 8.329, 19.87], [0.372, 6.965, 14.145], [7.712, 7.337, 18.107], [7.922, 5.947, 22.18], [9.67, 1.81, 22.467], [2.626, 8.518, 14.697], [9.672, 7.063, 22.474], [2.673, 5.62, 23.993], [5.278, 1.45, 13.6], [2.771, 2.06, 20.409], [6.156, 7.152, 20.294], [3.983, 10.144, 19.025], [2.672, 3.18, 23.931], [0.916, 3.219, 21.982], [9.672, 0.375, 24.0], [2.671, 1.809, 22.462], [7.92, 3.22, 21.978], [1.38, 7.679, 18.112], [9.671, 5.62, 23.994], [0.923, 5.944, 22.179], [8.41, 4.415, 18.265], [0.921, 8.47, 21.992], [0.748, 8.484, 19.799], [0.921, 9.726, 23.574], [6.172, 7.062, 22.472], [6.17, 3.178, 23.932], [0.93, 7.409, 15.894], [6.096, 1.938, 20.209], [4.248, 4.742, 18.146], [4.422, 5.945, 22.175], [2.671, 8.432, 23.946], [3.855, 3.565, 13.256], [9.057, 4.195, 12.636], [7.014, 5.588, 11.532], [7.572, 9.68, 17.071], [1.431, 2.169, 18.323], [9.053, 6.015, 14.131], [2.634, 0.803, 18.392], [2.787, 1.093, 12.881], [6.192, 2.904, 15.91], [8.381, 8.314, 16.666], [9.718, 2.284, 20.13], [10.024, 0.904, 18.391], [2.174, 0.16, 14.616], [9.618, 6.445, 16.404], [3.442, 1.943, 15.477], [0.534, 3.668, 10.819], [4.365, 7.228, 18.307], [9.418, 9.605, 19.406], [6.803, 5.78, 13.682], [5.06, 1.711, 15.344], [1.371, 10.368, 19.339], [10.496, 3.437, 12.445], [9.68, 7.261, 20.383], [7.682, 7.692, 15.108]]}, "structure_after_r2SCAN": {"cell_angstrom": [10.5, 10.5, 29.0], "elements": "Si O O O O O Si Si Si O O Si O O O O Si O Si O O Si Si O O O Si O O Si O O Si Si O Si O Si O O Si Si Si O O O O O Si O O O O O O O O O Si O O O Si O Si O Si O O O Si O Hf Hf Hf O O O O O O O O O O O O Hf Hf Hf O O Hf Hf Hf O Hf Hf O Hf Hf O O O O O Hf O O O Hf Hf O Hf O O O Hf O Hf O O O O O O O O Hf O O O O O O Hf Hf Hf O Hf O O O O O O Lu O O Lu V O O V O Lu Lu O O O O O O V O V O O", "tags": "111000101110100101011000000101000111100011001001010100101011011010010101222211222112211111121122212121211122111121112212211112222212212122211122111111111111111111111111", "positions_angstrom": [[9.834, 6.727, 10.604], [8.95, 5.621, 9.668], [5.302, 9.572, 10.083], [1.648, 9.165, 5.378], [3.771, 7.743, 5.0], [7.476, 1.032, 5.641], [4.15, 1.857, 12.482], [8.667, 5.42, 8.054], [6.489, 6.46, 14.705], [10.154, 2.121, 16.665], [6.417, 3.869, 10.492], [5.131, 8.196, 5.787], [0.338, 10.043, 14.054], [7.151, 5.95, 7.934], [3.136, 3.356, 6.943], [9.006, 9.954, 12.01], [9.757, 3.975, 6.032], [8.986, 6.665, 11.95], [4.71, 3.02, 6.915], [4.458, 2.111, 10.927], [2.03, 4.548, 8.888], [0.182, 9.459, 5.994], [2.316, 7.725, 5.696], [6.136, 0.165, 7.663], [9.752, 8.157, 5.657], [8.655, 4.036, 7.22], [6.038, 0.501, 6.104], [3.974, 8.261, 12.203], [9.465, 2.635, 5.226], [1.672, 4.81, 10.403], [4.958, 1.707, 5.977], [1.26, 6.576, 5.277], [10.224, 6.617, 5.842], [4.755, 8.166, 10.73], [9.21, 3.854, 15.063], [5.681, 2.584, 9.956], [5.31, 7.498, 14.379], [5.891, 5.716, 6.945], [1.317, 1.88, 8.245], [0.708, 3.971, 6.749], [6.46, 10.381, 9.249], [2.986, 4.543, 12.922], [0.189, 0.71, 8.404], [9.818, 6.382, 7.413], [7.882, 9.626, 9.517], [0.458, 9.828, 7.57], [9.933, 0.17, 5.278], [6.695, 1.321, 9.928], [9.016, 1.282, 5.994], [10.34, 1.605, 12.627], [6.062, 6.858, 5.771], [10.278, 0.334, 9.909], [9.345, 1.273, 7.615], [4.539, 5.926, 7.837], [3.61, 7.638, 9.676], [2.402, 7.455, 7.306], [5.934, 7.124, 10.887], [9.585, 5.311, 5.104], [9.634, 0.252, 13.288], [2.973, 4.857, 11.328], [4.741, 8.423, 7.358], [3.43, 5.907, 13.64], [9.23, 9.677, 10.413], [5.104, 2.772, 8.46], [3.869, 7.478, 13.629], [5.697, 9.625, 5.281], [1.774, 3.389, 7.814], [0.829, 6.141, 10.649], [5.662, 4.224, 6.346], [1.452, 4.013, 13.317], [3.788, 7.325, 8.113], [9.929, 8.245, 10.108], [4.727, 3.831, 23.19], [8.227, 9.083, 23.208], [6.476, 1.166, 22.094], [8.227, 0.051, 21.816], [0.876, 4.344, 18.566], [2.535, -0.406, 16.606], [6.478, 7.789, 23.578], [4.728, 2.578, 21.606], [8.23, 7.833, 21.623], [6.614, 9.044, 19.365], [10.268, 8.647, 16.424], [6.474, 4.978, 23.623], [6.473, -0.268, 23.63], [4.537, 1.358, 17.952], [6.341, 5.586, 16.029], [2.851, 5.379, 18.162], [6.193, 0.037, 18.042], [6.291, 5.326, 17.986], [6.486, 3.831, 19.45], [4.727, 0.05, 21.808], [10.339, 4.268, 16.806], [1.432, 2.712, 19.571], [4.726, 9.085, 23.205], [1.226, 0.052, 21.809], [1.226, 3.832, 23.196], [8.084, 2.561, 19.296], [4.729, 7.83, 21.622], [8.341, 2.21, 15.731], [8.225, 3.831, 23.194], [5.742, -0.044, 16.01], [2.977, -0.265, 23.626], [2.946, 6.852, 19.97], [8.542, 0.827, 14.353], [1.843, 5.166, 16.318], [2.978, 6.421, 22.103], [9.973, 2.539, 23.569], [7.932, 1.23, 17.724], [3.03, 4.001, 19.75], [4.68, 2.785, 19.411], [4.824, 7.851, 19.525], [9.98, 7.791, 23.579], [8.262, 7.83, 19.547], [0.584, 6.691, 13.949], [7.998, 6.837, 17.807], [8.227, 5.306, 21.81], [9.976, 1.169, 22.098], [2.799, 8.235, 14.603], [9.978, 6.422, 22.104], [2.978, 4.98, 23.623], [5.405, 1.177, 13.353], [3.055, 1.431, 20.039], [6.466, 6.543, 19.928], [4.294, 9.521, 18.595], [2.978, 2.539, 23.561], [1.222, 2.579, 21.612], [9.978, -0.266, 23.63], [2.977, 1.168, 22.092], [8.226, 2.579, 21.608], [1.701, 7.166, 17.827], [9.976, 4.979, 23.624], [1.228, 5.304, 21.81], [8.531, 3.944, 17.861], [1.227, 7.83, 21.622], [1.03, 7.944, 19.491], [1.227, 9.086, 23.204], [6.477, 6.422, 22.102], [6.476, 2.537, 23.563], [1.217, 7.078, 15.681], [6.432, 1.315, 19.844], [4.567, 4.174, 17.838], [4.728, 5.304, 21.805], [2.977, 7.792, 23.576], [4.015, 3.352, 13.188], [9.281, 4.103, 12.407], [7.145, 5.568, 11.327], [7.788, 9.209, 16.995], [1.742, 1.599, 17.933], [9.243, 5.768, 13.945], [2.941, 0.224, 18.068], [2.851, 0.956, 12.667], [6.338, 2.593, 15.702], [8.678, 7.904, 16.479], [10.006, 1.69, 19.732], [10.365, 0.285, 17.852], [2.351, -0.124, 14.35], [9.867, 6.161, 16.218], [3.642, 1.533, 15.283], [0.79, 3.461, 10.776], [4.668, 6.636, 17.987], [9.726, 9.11, 19.152], [6.965, 5.564, 13.469], [5.274, 1.35, 15.115], [1.674, 9.806, 19.004], [10.67, 3.241, 12.367], [9.968, 6.692, 20.013], [7.897, 7.403, 14.95]]}, "run_times": ["melt and quench of 2 cells with the learned potential PET-MAD, 64 runs (168 atoms): 2,407 to 5,410 s each on 4 vCPUs (AMD EPYC, Intel Xeon).", "r²SCAN relaxation, 128 runs (168 atoms): 108 to 1,601 s each on 16 vCPUs (AMD EPYC, Intel Xeon).", "HSE06 single point, 4 runs (168 atoms): 664 to 1,218 s each on 16 vCPUs (AMD EPYC, Intel Xeon)."]}